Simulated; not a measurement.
{"material": "A free film of non-polar orthorhombic (Pbcn) Hf0.5Zr0.5O2 with (001) faces, 5 layers of cations thick, at its crystal's own lattice, bare", "series": ["A free film of Hf0.5Zr0.5O2 with faces that come from the fluorite cube's {100}, 5 layers of cations thick, at its crystal's own lattice, bare. What changes is the phase and its face.", "A free film of non-polar orthorhombic (Pbcn) Hf0.5Zr0.5O2 with (001) faces, at its crystal's own lattice, bare. What changes is the thickness.", "A free film of a compound in the phase non-polar orthorhombic (Pbcn) with (001) faces, 5 layers of cations thick, at its crystal's own lattice, bare. What changes is the compound."], "method": "Plane-wave PAW DFT in VASP 6.6.1, with static nuclei and a 600 eV cutoff, on a neutral periodic film of Hf5Zr5O20 with 14 Å of vacuum and a dipole correction. It was cut from the crystal's r²SCAN+rVV10 structure (indexed on a cell of 4.951, 5.693 and 5.207 Å at 90.0°, 90.7° and 90.0°), with a face of 4.951 × 5.693 Å at 90.0°. Hf and Zr fill alternate planes, which cross the film. Energies are on a 2×2 k-mesh that is shifted off Γ. Levels are on a 2×2 one with Γ, which can miss a band's edge, and so are HSE06's energies, as differences from r²SCAN+rVV10's. One-shot HSE06 is HSE06's energy and levels on r²SCAN+rVV10's orbitals, without self-consistency. There is no vibrational energy, substrate or electrode. The learned potential PET-MAD, with an electrostatic term of ours, relaxed 187 arrangements of a face on 1 cut between the layers of cations, with the inside held, and then 15 whole films. It also relaxed 5 starts made from the forms that like films take at another thickness or strain, in a smaller cell or in a like compound, or from its own with Hf and Zr exchanged. With steps from PET-MAD, r²SCAN+rVV10 relaxed 2 structures, and this is the lowest that keeps the phase. The others ended +0.15 eV from it. No larger cell was searched, and no other phase unless this film or a like one fell into it. Every atom was free, with no symmetry. The other functionals' values are single points on that structure and on its crystal's. By our own marks, a film keeps its phase if at most a twentieth of its middle layers' bonds break, as few are new, and as vectors they lie within 0.35 Å of the crystal's on average. A bond that moves by over 1.2 Å counts as broken.", "known_errors": ["r²SCAN+rVV10's bare surface energies, as means over Wulff shapes, against 17 measured on oxides, nearly all by calorimetry on powders: 28% off on average (our mark is 25%), and 7 are too large in size; the changes between them are 79% off (mark 50%), and 37 of 49 go the right way. This missed our marks. The measurements disagree too: monoclinic ZrO2 has 3.45 J/m² by its heat of solution (Radha et al., 2009), and 1.93 by that of adsorbing water (Drazin and Castro, 2015).", "r²SCAN+rVV10's shifts of the outer atoms, against 18 from diffraction on TiO2, Al2O3, MgO and ZnO: 64% off on average (our mark is 40%), and 12 are too large in size; 16 of 18 have the right sign. This missed our marks.", "The crystals' ionisation energies in HSE06, one-shot or self-consistent, against 9 from photoemission on oxides and GaN: 7% off on average (our mark is 10%), and 3 are too large in size; the changes between them are 71% off (mark 50%), and 24 of 27 go the right way. This missed our marks.", "A search with twice the effort, from another seed, found a lower form, by over 0.02 J/m², in 0 of 40 bare films that keep their phase. The largest gain was 0.00 J/m², or 0% of their mean surface energy.", "The records give the forms so found, but a film with no such start may have missed as much.", "In PBEsol, Quantum ESPRESSO's energies for each area differ from VASP's by 1.1% on average, in 82 of our bare films.", "On average over the 306 of our bare Hf0.5Zr0.5O2 films that had both, one-shot HSE06 differs from self-consistent HSE06 by 0.2% in the energy for each area, +0.05 eV (+0.6%) in the ionisation energy and +0.13 eV (+2.4%) in the gap."], "thickness_at_the_crystal's_density_nm": 1.3, "r²SCAN+rVV10_phase": "Of the 24 bonds that its middle has as cut, it has broken 0, and it has made 0 new. As vectors they lie 0.05 Å from the crystal's. The coordination there is 5.8. So it keeps its phase.", "energies": {"about": "The film's energy over that of its crystal, for the area of its two faces, so it's their mean.", "surface_energy_J_per_m2": {"r²SCAN+rVV10": 1.945, "r²SCAN": 1.727, "PBEsol": 1.608, "LDA": 1.815, "one-shot HSE06": 1.595, "HSE06": 1.592, "spread_as_percent_of_the_main_value": 18}, "the_compound's_usual_phase": "monoclinic (P2₁/c)", "the_film's_energy_over_that_phase's_crystal_meV_per_cation": {"r²SCAN+rVV10": 816.2, "r²SCAN": 715.0, "PBEsol": 712.3, "LDA": 832.8, "one-shot HSE06": 643.7, "HSE06": 644.5}, "its_own_crystal's_part_of_that_meV_per_cation": {"r²SCAN+rVV10": 131.8, "r²SCAN": 107.5, "PBEsol": 146.6, "LDA": 194.3, "one-shot HSE06": 82.6, "HSE06": 84.5}}, "r²SCAN+rVV10_stress": {"about": "The film's stress beyond its crystal's, as the mean of its two faces. It's positive where a face would shrink, and x is along the cell's first axis.", "surface_stress_N_per_m": {"xx": 1.29, "yy": -1.58, "xy": 0.0}}, "levels_eV": {"the_top's_vacuum_over_the_bottom's": {"r²SCAN+rVV10": 0.0, "r²SCAN": 0.0, "PBEsol": 0.0, "LDA": 0.0, "HSE06": 0.0}, "about_the_edges": "Against the vacuum beside each face. The film's own edges are its last filled and first empty levels, wherever in the film they lie. The crystal's edges are those of the bulk, placed by the mean potential at the middle layers' cations, so they leave out surface states and confinement.", "the_film's_own_edges": {"r²SCAN+rVV10": {"top": {"ionisation_energy": 6.81, "electron_affinity": 2.77}, "bottom": {"ionisation_energy": 6.8, "electron_affinity": 2.76}, "gap": 4.04}, "one-shot HSE06": {"top": {"ionisation_energy": 7.56, "electron_affinity": 2.4}, "bottom": {"ionisation_energy": 7.56, "electron_affinity": 2.39}, "gap": 5.17}, "HSE06": {"top": {"ionisation_energy": 7.53, "electron_affinity": 2.46}, "bottom": {"ionisation_energy": 7.52, "electron_affinity": 2.46}, "gap": 5.07}}, "the_crystal's_edges": {"r²SCAN+rVV10": {"top": {"ionisation_energy": 7.48, "electron_affinity": 2.39}, "bottom": {"ionisation_energy": 7.48, "electron_affinity": 2.39}, "gap": 5.09}, "one-shot HSE06": {"top": {"ionisation_energy": 8.23, "electron_affinity": 1.92}, "bottom": {"ionisation_energy": 8.23, "electron_affinity": 1.92}, "gap": 6.31}, "HSE06": {"top": {"ionisation_energy": 8.23, "electron_affinity": 2.01}, "bottom": {"ionisation_energy": 8.22, "electron_affinity": 2.01}, "gap": 6.22}}}, "r²SCAN+rVV10_structure": {"about": "Coordinations are Hoppe's effective ones, with their weighted bond lengths. An anion's charge is Bader's, with its hydrogens'. A face's anions are those down to 1.2 Å under its outer layer of cations.", "space_group_within_0.05_A": "P2", "its_cut_leaves_two_like_faces": true, "the_crystal": {"coordination": 5.8, "bond_A": 2.089, "bader_charge_e": 2.68, "anions": ["8 O on 3 cations at 2.10 Å, -1.34 e"]}, "layers_of_cations_from_the_top": {"coordination": [4.6, 5.9, 5.8, 5.9, 4.6], "bond_A": [2.025, 2.085, 2.093, 2.085, 2.025], "bader_charge_e": [2.6, 2.67, 2.68, 2.67, 2.6]}, "spacings_between_them_A": [2.576, 2.622, 2.62, 2.577], "their_changes_from_the_crystal's_percent": [-1.1, 0.7, 0.6, -1.0], "each_face's_anions_and_any_foreign_ones_inside": {"top": ["2 O on 2 cations at 1.97 Å, -1.26 e", "2 O on 3 cations at 2.15 Å, -1.37 e"], "bottom": ["2 O on 2 cations at 1.97 Å, -1.26 e", "2 O on 3 cations at 2.15 Å, -1.37 e"]}, "cell_A": [[4.951, 0.0, 0.0], [0.0, 5.693, 0.0], [0.0, 0.0, 26.1]], "fractional_positions": {"O": "0.1881 0.9258 0.7326; 0.1564 0.4250 0.7319; 0.6403 0.3769 0.6697; 0.7157 0.8808 0.6685; 0.1443 0.1178 0.6317; 0.2114 0.6174 0.6315; 0.6633 0.6001 0.5652; 0.7033 0.0982 0.5639; 0.1556 0.8922 0.5354; 0.2107 0.3918 0.5343; 0.6621 0.3919 0.4656; 0.7167 0.8923 0.4644; 0.1698 0.0977 0.4359; 0.2095 0.5997 0.4345; 0.6612 0.6170 0.3683; 0.7290 0.1178 0.3682; 0.1559 0.8798 0.3312; 0.2321 0.3762 0.3302; 0.7160 0.4245 0.2678; 0.6830 0.9257 0.2674", "Zr": "0.3846 0.6687 0.6999; 0.4442 0.3200 0.6002; 0.4362 0.6848 0.4999; 0.4291 0.3197 0.3997; 0.4872 0.6677 0.2999", "Hf": "0.9626 0.1673 0.6982; 0.9193 0.8227 0.6005; 0.9365 0.1790 0.4999; 0.9531 0.8223 0.3993; 0.9099 0.1669 0.3016"}}, "run_times": ["a crystal's r²SCAN+rVV10 relaxation in VASP, with steps from PET-MAD, 2 runs (12 atoms): 255 to 441 s each on 16 vCPUs (AMD EPYC).", "a search of the faces with the learned potential PET-MAD, 2 runs (30 atoms): 97 to 166 s each on 16 vCPUs (AMD EPYC).", "a film's r²SCAN+rVV10 relaxation in VASP, with steps from PET-MAD, 2 runs (30 atoms): 379 to 423 s each on 16 vCPUs (Intel Xeon).", "relaxations with the learned potential PET-MAD, 2 runs (30 atoms): 31 to 37 s each on 8 vCPUs (AMD EPYC, Intel Xeon).", "a film's single points in VASP, in r²SCAN+rVV10, r²SCAN, PBEsol and the LDA, with Bader's charges by critic2 (30 atoms): 643 s on 16 vCPUs (AMD EPYC).", "a film's one-shot HSE06 single point in VASP, after one in r²SCAN+rVV10 (30 atoms): 376 s on 16 vCPUs (AMD EPYC).", "a film's HSE06 single point in VASP, after one in r²SCAN+rVV10 (30 atoms): 1,892 s on 16 vCPUs (Intel Xeon).", "a crystal's single points in VASP, in r²SCAN+rVV10, r²SCAN, PBEsol and the LDA, with Bader's charges by critic2 (12 atoms): 205 s on 8 vCPUs (AMD EPYC).", "a crystal's one-shot HSE06 single point in VASP, after one in r²SCAN+rVV10, 3 runs (12 atoms): 136 to 210 s each on 8 vCPUs (AMD EPYC).", "a crystal's HSE06 single point in VASP, after one in r²SCAN+rVV10 (12 atoms): 806 s on 16 vCPUs (AMD EPYC).", "a crystal's single points in VASP, in r²SCAN+rVV10, r²SCAN, PBEsol and the LDA, with Bader's charges by critic2, 2 runs (12 atoms): 227 to 322 s each on 16 vCPUs (AMD EPYC).", "a crystal's HSE06 single point in VASP, after one in r²SCAN+rVV10, 2 runs (12 atoms): 929 to 1,137 s each on 32 vCPUs (AMD EPYC)."]}